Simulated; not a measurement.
{"formula": "GdOF", "space_group": "P4/nmm", "property": "magnetic ground state among collinear orders", "method": {"name": "r²SCAN", "program": "dft", "known_error": "On compounds whose moments are Gd's in our tests, it told rightly whether a magnet has a net moment or is an antiferromagnet in 74 of 88, and gave a net moment to 14 of the 68 antiferromagnets. Its competing phases and elements may have used any of our builds. Put on one zero, their energies agreed within 0.13 meV per atom in nine of ten, but about one magnetic run in fifty ended in another state."}, "notes": ["The moments are spins alone, and a site's is that within a sphere whose radius is about 0.4 of its atom's shortest bond.", "The gap in r²SCAN is typically 20 to 30% too narrow, by our tests."], "caution": "Some of these results are doubtful; see the notes after them.", "structure": {"origin_choice": 2, "cell": {"a": 3.894, "c": 5.553}, "sites": [["Gd", "2c", 0.25, 0.25, 0.2129], ["O", "2a", 0.75, 0.25, 0], ["F", "2b", 0.75, 0.25, 0.5]], "relaxed_in": "r²SCAN", "starting_structure": "a calculated one from the Alexandria database"}, "values": {"magnetic_order": "antiferromagnetic", "kind_of_order_is_decided_in_this_method": true, "net_moment_μB_per_formula_unit": 0.0, "site_moments_μB": {"Gd": [6.85, -6.85]}, "list_of_orders": [{"order": "spins opposed in all of the Gd–Gd pairs at 3.63 Å and none at 4.21 Å", "energy_meV_per_magnetic_atom": -4.2}, {"order": "the ground state's order (spins opposed in all of the Gd–Gd pairs at 3.63 Å and all at 4.21 Å)", "energy_meV_per_magnetic_atom": -4.1}, {"order": "spins opposed in half of the Gd–Gd pairs at 3.63 Å, half at 4.21 Å and all at 5.55 Å", "energy_meV_per_magnetic_atom": -2.4}, {"order": "spins opposed in half of the Gd–Gd pairs at 3.63 Å, half at 4.21 Å and none at 5.55 Å", "energy_meV_per_magnetic_atom": -2.4}, {"order": "parallel spins", "energy_meV_per_magnetic_atom": 0}]}, "ground_state": {"method": "r²SCAN", "program": "dft", "energy_above_hull_meV_per_atom": 9}, "notes_on_the_results": {"notes": ["By their coarse meshes of k-points, the list's energies can be several meV off.", "The crystal lies 9 meV per atom above another structure of this formula, one from the Materials Project in space group R-3m.", "Spins are opposed in all of the Gd–Gd pairs at 3.63 Å and in none at 3.89 Å. The spins form alternating (001) layers, 2.4 to 3.2 Å apart.", "This is the lowest state found from eight collinear starts. The list's distances and energies, per Gd, are from rougher runs with fewer k-points, on the structure relaxed from parallel spins. With the full k-points, and relaxed only where that promised a gain, this state lies 4.1 meV per Gd below parallel spins. Relaxing this order promised next to no gain, so its structure is the one to which the parallel start relaxed. The order that is lowest in the list has no final run to set against this one, so the pattern of the opposed spins is in doubt. The list leaves out further states, from +0.2 up."]}}